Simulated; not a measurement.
{"formula": "RbTlHg2Cl8", "space_group": "P-1", "property": "electric field gradients and quadrupole couplings", "method": {"name": "r²SCAN+rVV10", "program": "dft", "known_error": "These runs use's own PAW data, which differ from the ground state's."}, "notes": ["The gradients are for atoms at rest. Vzz is the tensor's principal value of largest size. A coupling is the size of eQVzz/h, for the isotope's tabulated quadrupole moment Q (Stone, IAEA, INDC(NDS)-0833, 2021). A site's number counts its element's sites in the structure's order.", "Spin–orbit coupling is left out, which can move the gradients at and beside Tl and Hg. In our tests it moved some heavy elements' by next to nothing, and Bi's in Bi₂Se₃ by over half.", "We haven't compared a gradient at Tl and Hg with measurement, so the known error doesn't cover it.", "The remaining notes are on the crystal's structure and ground state.", "The gap of a halide in r²SCAN+rVV10 is typically 25 to 35% too narrow, by our tests."], "caution": "Some of these results are doubtful; see the notes after them.", "structure": {"cell": {"a": 6.446, "b": 6.622, "c": 8.794, "alpha": 69, "beta": 81.24, "gamma": 86.88}, "sites": [["Rb", "1a", 0, 0, 0], ["Tl", "1b", 0, 0, 0.5], ["Hg", "2i", 0.4851, 0.4557, 0.2426], ["Cl", "2i", 0.0925, 0.6878, 0.7672], ["Cl", "2i", 0.1975, 0.8058, 0.3313], ["Cl", "2i", 0.3464, 0.2268, 0.5085], ["Cl", "2i", 0.4409, 0.2466, 1.0049]], "relaxed_in": "r²SCAN+rVV10", "starting_structure": "a calculated one from the Alexandria database"}, "values": {"sites": {"Rb": {"Vzz_1e21_V_per_m2": -5.62, "asymmetry": 0.35, "isotope": "87Rb", "quadrupole_coupling_size_MHz": 18.1, "highest_NQR_line_MHz": 9.26}, "Tl": {"Vzz_1e21_V_per_m2": 31.7, "asymmetry": 0.94}, "Hg": {"Vzz_1e21_V_per_m2": -46.3, "asymmetry": 0.37, "Vzz_axis": "towards a neighbouring Cl", "isotope": "201Hg", "quadrupole_coupling_size_MHz": 434, "highest_NQR_line_MHz": 222}, "Cl1": {"Vzz_1e21_V_per_m2": 11.7, "asymmetry": 0.54, "isotope": "35Cl", "quadrupole_coupling_size_MHz": 23.1, "highest_NQR_line_MHz": 12.1}, "Cl2": {"Vzz_1e21_V_per_m2": 21.9, "asymmetry": 0.05, "isotope": "35Cl", "quadrupole_coupling_size_MHz": 43.3, "highest_NQR_line_MHz": 21.7}, "Cl3": {"Vzz_1e21_V_per_m2": 20.2, "asymmetry": 0.66, "isotope": "35Cl", "quadrupole_coupling_size_MHz": 39.9, "highest_NQR_line_MHz": 21.4}, "Cl4": {"Vzz_1e21_V_per_m2": 20.6, "asymmetry": 0.22, "isotope": "35Cl", "quadrupole_coupling_size_MHz": 40.7, "highest_NQR_line_MHz": 20.5}}}, "ground_state": {"method": "r²SCAN+rVV10", "program": "dft", "energy_above_hull_meV_per_atom": 50, "magnetic_order": "none"}, "notes_on_the_results": {"notes": ["Where the asymmetry is near 1, Vzz's sign and axis say little."]}, "run_times": {"this_property": ["r²SCAN+rVV10 single point with electric field gradients (12 atoms, 120 k-points): 54 s on 4 vCPUs (Intel Xeon)."]}}